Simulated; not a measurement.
{"formula": "Mg2VN3", "space_group": "Cmc2_1", "property": "doping limits", "method": {"name": "r²SCAN supercells of the charged native defects, at one k-point, corrected for their size, and set against HSE06's band edges", "program": "VASP 6.6.1, with our DFT code for the band edges and the permittivity, and pydefect 0.10.1 for the correction", "known_error": "Where two crystals' limits differed by 0.75 eV or more, the one with the lower value had reached the higher measured carrier density in 26 of 26 p-type pairs, mostly against three oxides, and 36 of 47 n-type ones, and in wide gaps the limits can be too hopeful by 0.7 eV or more."}, "notes": ["The limits are from vacancies of Mg, V and N; interstitial Mg, V and N; the antisites N on Mg, N on V, Mg on N, V on N, V on Mg and Mg on V. Net charges are in brackets, with any spin. With its electrons paired, each is taken at its usual charges, or, if it has none, at growing charges of both signs, up to one that is too great for it, and beyond 4 only as far as its ions' full charges lead. Unpaired electrons are tried where one of those states has a level for them. A listed state needn't be the defect's stable one anywhere in the gap, and at a high charge may include carriers that the host traps beside it. The supercell has 72 atoms, and its images lie 9.8 Å apart. There, at one mean-value k-point, away from Γ, VASP relaxed 136 defect structures with PBEsol, and then, with r²SCAN, each defect's best at each charge that it held. A relaxation stops, often at its first step in the second functional, once it is predicted to gain under 4 meV more in the first or 8 meV in the second, and that gain is counted. One that runs out of steps may have up to 50 meV left. The size correction (after Kumagai and Oba) uses a static permittivity of 10.4 to 14.4 by axis.", "A limit is the Fermi level at which the first of these native defects costs nothing, and says nothing of whether a dopant dissolves or is shallow.", "Aligned by the mean electrostatic potential, HSE06's valence-band top lies 0.51 eV below r²SCAN's, and its conduction-band bottom 0.38 eV above r²SCAN's, whose gap is 2.17 eV with the supercell's settings. HSE06 can make a gap this wide too narrow, and both limits too hopeful. In our tests the limits were up to 0.7 eV too hopeful in main-group oxides and nitrides, and the gaps fell shortest in salts, while those of titanates and a tantalate were about right. The chemical potentials are bounded by the crystal's competing phases, calculated in our DFT code with r²SCAN at 0 K, and by N₂ at 1000 K and 1 bar, with free energies from CODATA and the NIST-JANAF tables. Any lower form of its own formula is ignored.", "The remaining notes are on the crystal's structure and ground state.", "The gap in r²SCAN is typically 20 to 30% too narrow, by our tests."], "values": {"host_band_gap_eV": 3.06, "p_type_limit_above_valence_band_eV": 1.01, "n_type_limit_below_conduction_band_eV": -0.46, "growth_for_these_limits": "the best for each doping"}, "structure": {"cell": {"a": 9.849, "b": 5.788, "c": 5.05}, "sites": [["Mg", "8b", 0.1648, 0.1661, 0], ["V", "4a", 0, 0.3361, 0.4943], ["N", "4a", 0, 0.3641, 0.1296], ["N", "8b", 0.1484, 0.1839, 0.5824]], "relaxed_in": "r²SCAN", "starting_structure": "a calculated one from the Materials Project"}, "ground_state": {"method": "r²SCAN", "program": "our DFT code", "energy_above_hull_meV_per_atom": 0, "magnetic_order": "none"}, "notes_on_the_results": {"notes": ["p-type limit: 1.01 eV, counted from the valence-band top into the gap. With the Fermi level there, V on Mg (3+) costs nothing. This is in the growth that favours p-type doping most, with chemical potentials, counted from the elements at 0 K, of −0.85 eV for Mg, −2.17 eV for V and −1.03 eV for N, in equilibrium with N₂ gas at 1000 K and 1 bar and solid Mg₃N₂ from the Materials Project.", "In that growth, with the Fermi level at the valence-band top, the formation energies, in the order in which the donors would pin it, are −3.02 eV for V on Mg (3+), −1.81 eV for V on Mg (2+, spin 1/2), −1.39 eV for interstitial Mg (2+), −0.81 eV for the N vacancy (2+, spin 1/2), −1.11 eV for Mg on N (3+), −1.41 eV for Mg on N (4+, spin 1/2), −1.47 eV for interstitial V (5+), −0.56 eV for the N vacancy (3+), −0.90 eV for V on N (5+, spin 1/2), −0.73 eV for V on N (6+), −0.50 eV for Mg on N (5+), −0.20 eV for V on N (4+), −0.23 eV for V on N (8+), 0.13 eV for Mg on N (2+, spin 1/2), 0.18 eV for the N vacancy (+), 1.05 eV for V on N (3+, spin 1/2), 1.72 eV for interstitial N (3+), 0.71 eV for interstitial Mg (+, spin 1/2), 2.10 eV for V on N (2+, spin 1), 2.35 eV for interstitial N (2+, spin 1/2), 3.86 eV for N on Mg (3+), 2.27 eV for Mg on N (+), 4.77 eV for N on Mg (2+, spin 1/2), 2.57 eV for interstitial N (+), 6.89 eV for N on V (2+, spin 1), 3.97 eV for V on N (+, spin 3/2), 5.61 eV for N on Mg (+) and 7.11 eV for N on V (+, spin 1/2). Where a defect costs more at a greater charge, by these energies it never takes that charge with the Fermi level in the gap. For V on N (7+) there is only a rough estimate from PBEsol, by which it would pin the Fermi level later. V on Mg (3+) has 4 N at 1.82 to 1.89 Å, where Mg had 4 N at 2.07 to 2.12 Å.", "n-type limit: −0.46 eV, counted from the conduction-band bottom into the gap, and so inside the band. Only with the Fermi level there would Mg on V (3−) cost nothing. In a gap this wide, the error in that edge leaves it open whether n-type doping is hindered. This is in the growth that favours n-type doping most, with chemical potentials, counted from the elements at 0 K, of −0.36 eV for Mg, −0.94 eV for V and −1.77 eV for N, in equilibrium with solid Mg₃N₂ from the Materials Project and solid VN from the Materials Project.", "In that growth, with the Fermi level at the conduction-band bottom, the formation energies, in the order in which the acceptors would pin it, are 1.38 eV for Mg on V (3−), 2.15 eV for the Mg vacancy (2−), 2.24 eV for Mg on V (2−, spin 1/2), 5.11 eV for interstitial N (4−, spin 1/2), 7.66 eV for the V vacancy (5−), 1.55 eV for the N vacancy (−), 4.92 eV for interstitial N (3−), 7.04 eV for the V vacancy (4−, spin 1/2), 5.83 eV for N on Mg (3−), 5.57 eV for interstitial N (2−, spin 1/2), 5.57 eV for N on Mg (2−, spin 1/2), 3.50 eV for interstitial N (−), 7.63 eV for N on V (2−), 4.71 eV for the Mg vacancy (−, spin 1/2), 4.83 eV for Mg on N (−), 6.19 eV for N on Mg (−) and 7.80 eV for N on V (−, spin 1/2). Where a defect costs more at a greater charge, by these energies it never takes that charge with the Fermi level in the gap. Mg on V (3−) has 4 N at 1.96 to 2.09 Å, where V had 4 N at 1.76 to 1.86 Å.", "Interstitial V (4+), N on V (4+) and N on V (3+) are left out, since each doesn't hold that charge here, and takes electrons from the valence band or from distant atoms. The N vacancy (3−), the N vacancy (2−), N on Mg (5−), N on Mg (4−), N on V (4−), N on V (3−), Mg on N (3−), Mg on N (2−), V on N (2−) and V on N (−) are left out, since each doesn't hold that charge here, and gives electrons to the conduction band or to distant atoms. Whether a defect holds a charge was tested only in PBEsol or r²SCAN, so a state that is left out might be held with the Fermi level between r²SCAN's band edge and HSE06's. The n-type limit lies beyond r²SCAN's own band edge, so such a state could pin the Fermi level sooner. A hole or an electron in a wide orbital that is made of a band's own states is taken to move with that band's edge from r²SCAN to HSE06. The formation energies above include that change, which is 0.51 eV for the Mg vacancy (−, spin 1/2) and 0.75 eV for Mg on N (−)."]}, "run_times": {"this_property": ["Our DFT code, r²SCAN single point (12 atoms, 72 k-points): 5 s on 4 vCPUs (Intel Xeon 6975P-C).", "Our DFT code, HSE06 single point with band energies (12 atoms, 64 k-points, bands at 4 k-points): 47 s on 16 vCPUs (Intel Xeon).", "Our DFT code, r²SCAN single point with band energies (12 atoms, 126 k-points, bands at 4 k-points): 15 s on 4 vCPUs (Intel Xeon).", "Our DFT code, r²SCAN DFPT Γ-point phonons, permittivity and Born charges with their ground state (12 atoms, 96 k-points, further k-points of its own for the field's response): 87 s on 4 vCPUs (Intel Xeon Platinum 8175M).", "pydefect, finite-size charge corrections, 190 runs: 2 to 3 s each on 4 vCPUs, summing to 6.9 min.", "Its runs, timed or not, include those on the perfect crystal, and any on an element, but not those behind its hull of competing phases."]}}